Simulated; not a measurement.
{"subject": "Diffusion of one H adatom on Pt(111)", "series": ["Adatoms on Pt(111), in which the adatom changes", "H adatoms on metals' close-packed faces, in which the substrate's metal changes"], "substrate": "The cell has Pt₆₄ and one adatom, in 11.10 × 11.10 Å at 60°, and is 22.3 Å high. It was cut from the fcc crystal (a = 3.926 Å in r²SCAN+rVV10), with close-packed rows along x, and its lowest 32 atoms are held. The clean slab was relaxed in each semilocal method, also from one random shake, which found nothing lower by over 0.02 eV. No other reconstruction was tried, whatever the real face does.", "method": {"r²SCAN+rVV10": "Plane-wave PAW in the DFT code, with a cutoff of 570 eV (the middle of a smooth one), 3 × 3 k-points centred on Γ, Gaussian smearing of 0.15 eV extrapolated to zero, and a dipole correction. Sites and saddles were run without spin, unless a test of each found a lower magnetic state. Each site and saddle is converged to 0.03 eV/Å on DFT's own forces, and each saddle's DFT curvature along its path is negative or nearly zero, unless a doubt says otherwise. Forces had an SCF tolerance of 1e-6 eV an atom, which is looser than the default. Each energy had the default, and the program's search for lower electronic states.", "PBEsol": "Converged in the same way at its own lattice constant (-0.2%), with a cutoff of 510 eV. Its points began at r²SCAN+rVV10's, and it had no search of its own for other sites or paths.", "RPBE": "Converged in the same way at its own lattice constant (+1.7%), with a cutoff of 510 eV. Its points began at r²SCAN+rVV10's, and it had no search of its own for other sites or paths.", "search": "The learned potential PET-MAD-S v1.6.0, corrected to this case's 11 r²SCAN+rVV10 points, proposed the structures. From 6 unlike places it found 3 sites and traced 2 paths between sites. Exchange with the surface's atoms isn't covered. Every energy here is DFT's, but which sites a saddle joins, and the stability of each point in other directions, rest on that corrected potential.", "left_out": "The energies have no zero-point or thermal part, and no spin–orbit coupling. The cell is neutral, and the surface has no defects but those named."}, "known_errors": ["Against 87 measured barriers on flat faces, mostly of metals, r²SCAN+rVV10's median error is 26% (0.08 eV), more often too high than too low, which misses our mark of 20%. Between cases that share an adatom or a substrate and differ by over 0.1 eV, it has the right order in 169 of 186 pairs, with a mean error of 47% of the mean difference. The measurements have errors too, and those of different laboratories sometimes differ severalfold. On the 67 that all three have, the median errors are 25% in r²SCAN+rVV10, 26% in PBEsol and 19% in RPBE.", "Against 26 measured adsorption energies of metal atoms, nearly all on metals, r²SCAN+rVV10's median error is 26% (0.53 eV; always guessing the measured median gives 15%), and it binds too strongly in 21. That misses our mark of 10%.", "A harder search from other starts, begun on another potential, was made for 24 random cases of this sort. It changed none of 31 barriers by over 0.03 eV, and 2 more had a value in only one of the searches. Rearranged structures are only met by chance, and it met one over 0.1 eV below the usual search's lowest in 1 of those cases. In one its lowest site was 1.6 eV (20%) higher.", "In 15 random cases on flat metals, two more layers with a finer k-mesh and more vacuum changed barriers by a mean of 0.01 eV (2% of their mean size) and at most 0.03 eV, and adsorption energies by a mean of 0.04 eV (1% or less of their mean size) and at most 0.14 eV. In 1 case the larger cell gave no barrier. In one more the two cells' lowest sites were unlike structures, 2.8 eV apart.", "In 11 random cases on flat metals, a wider cell changed barriers by a mean of 0.01 eV (3% of their mean size) and at most 0.07 eV, and adsorption energies by a mean of 0.04 eV (1% of their mean size) and at most 0.11 eV. In one more the two cells' lowest sites were unlike structures, 1.1 eV apart."], "meanings": "An adsorption energy is from the clean slab and the free atom, and is negative where the atom binds. A barrier for hopping is the highest saddle on the lowest route that was found from the adatom's lowest site to a copy of it, less that site's energy. A structure counts as rearranged, and not as a site, if an atom of the slab has left its place, or if the adatom lies over 2 Å below where it would touch the slab from above (by covalent radii).", "doubts": ["Some of these results are doubtful; see the notes after them."], "energies_eV": {"barrier for hopping, in the easiest direction": {"r²SCAN+rVV10": 0.089, "PBEsol": 0.079, "RPBE": 0.07}, "adsorption energy": {"r²SCAN+rVV10": -2.919, "PBEsol": -2.992, "RPBE": -2.642}}, "agreement_between_methods": ["The barrier for hopping spans 0.019 eV among these 3 methods, or 24% of their mean size.", "The adsorption energy spans 0.350 eV among these 3 methods, or 12% of their mean size.", "They agree on the sign of each energy that more than one of them gives."], "rates_per_second": {"about": "At 25, 100, 250 and 400 °C, for crossing one copy of that saddle from the site that its barrier counts from, by transition-state theory with no tunnelling or recrossing. Every method takes r²SCAN+rVV10's prefactors, which treat the adatom alone, on a held slab, as a quantum harmonic oscillator. The prefactors haven't been checked against measurements, and an error of 0.1 eV in a barrier changes a rate 49-fold at 25 °C and 5.6-fold at 400 °C.", "hopping, in the easiest direction": {"prefactor": "1.1e13, 1.2e13, 1.2e13, 1.2e13 (from vibrations of 19.5, 19.6 and 31.7 THz at the site, and 25.0 and 37.3 THz across the saddle)", "note": "The barrier is under 3 kT from 25 °C in RPBE, and from 100 °C in r²SCAN+rVV10 and PBEsol. The motion is then no longer by separate hops, and the rate is only a scale.", "r²SCAN+rVV10": "3.6e11, 7.3e11, 1.7e12, 2.7e12", "PBEsol": "5.3e11, 1.0e12, 2.1e12, 3.2e12", "RPBE": "7.5e11, 1.3e12, 2.6e12, 3.7e12", "fastest_over_slowest": "2.1, 1.8, 1.5, 1.4"}}, "routes_in_r²SCAN+rVV10": {"barrier for hopping, in the easiest direction": "Routes of this height span the whole plane. On the corrected potential one of them has 2 moves, of 1.6 and 1.6 Å, and advances by (2.8, 0.0) Å."}, "sites_and_saddles_in_r²SCAN+rVV10": {"lowest site": {"place": "an fcc hollow (above no atom of the second layer)", "nearest_neighbours_A": "3 Pt at 1.85", "height_over_the_clean_slab's_outermost_atom_A": 0.89, "most_displaced_atom_of_the_slab": "Pt, by 0.06 Å", "adatom's_Bader_charge_e": -0.06, "adatom's_Hirshfeld_moment_muB": 0.0, "change_in_the_work_function_eV": -0.03, "atoms_around_the_adatom_A": "H 0.00 0.00 0.00; Pt 1.43 -0.82 -0.84; Pt 0.00 1.65 -0.84; Pt -1.43 -0.82 -0.84; Pt 2.80 1.62 -0.89; Pt 0.00 -3.23 -0.89; Pt -2.80 1.62 -0.89; Pt 0.00 -1.60 -3.15; Pt -1.38 0.80 -3.15; Pt 1.38 0.80 -3.15"}, "saddle of the hop": {"energy_over_the_lowest_site_eV": 0.089, "place": "0.3 Å from an hcp hollow (above an atom of the second layer)", "nearest_neighbours_A": "2 Pt at 1.77", "height_over_the_clean_slab's_outermost_atom_A": 1.0, "most_displaced_atom_of_the_slab": "Pt, by 0.07 Å", "adatom's_Bader_charge_e": -0.02, "adatom's_Hirshfeld_moment_muB": 0.0, "change_in_the_work_function_eV": -0.03, "adatom's_rough_share_of_the_motion_along_the_path": 0.96, "atoms_around_the_adatom_A": "H 0.00 0.00 0.00; Pt 0.27 -1.48 -0.93; Pt -1.15 0.97 -0.93; Pt 1.67 0.97 -0.98; Pt -2.54 -1.47 -1.01; Pt 0.25 0.14 -3.26; Pt 3.05 -1.46 -1.01; Pt 0.26 3.37 -1.01; Pt -1.13 -2.25 -3.27; Pt -2.52 0.15 -3.27; Pt -1.14 -3.87 -1.00; Pt -3.92 0.95 -1.00"}, "other site 1": {"energy_over_the_lowest_site_eV": 0.076, "place": "an hcp hollow (above an atom of the second layer)", "nearest_neighbours_A": "1 Pt at 1.84, 2 Pt at 1.85", "height_over_the_clean_slab's_outermost_atom_A": 0.92, "most_displaced_atom_of_the_slab": "Pt, by 0.07 Å", "adatom's_Bader_charge_e": -0.03, "adatom's_Hirshfeld_moment_muB": 0.0, "change_in_the_work_function_eV": -0.03, "atoms_around_the_adatom_A": "H 0.00 0.00 0.00; Pt 0.00 -1.63 -0.86; Pt -1.41 0.82 -0.86; Pt 1.42 0.82 -0.86; Pt 0.00 0.01 -3.18; Pt -2.80 -1.61 -0.93; Pt 2.80 -1.61 -0.93; Pt 0.00 3.23 -0.93"}}, "clean_surface": {"work_function_eV": {"r²SCAN+rVV10": 5.83, "PBEsol": 5.81, "RPBE": 5.55}, "top_layer's_d_band_centre_from_the_Fermi_level_eV": {"r²SCAN+rVV10": {"Pt": -2.36}}}, "free_atom": {"moment_muB": {"r²SCAN+rVV10": 1.0, "PBEsol": 1.0, "RPBE": 1.0}}, "notes_on_the_results": {"doubts": ["For the lowest site, saddle of the hop, other site 1 and clean slab, the program warned in r²SCAN+rVV10 that it couldn't rule out a lower magnetic state."]}, "run_times": ["r²SCAN+rVV10 relaxation of a bulk metal in the DFT code (1 atoms): 10 s on 8 vCPUs (AMD EPYC).", "r²SCAN+rVV10 relaxation of a clean slab (64 atoms): 1,161 s on 16 vCPUs (AMD EPYC).", "search for sites and paths on the learned potential PET-MAD-S v1.6.0 (65 atoms): 96 s on 8 vCPUs (AMD EPYC).", "r²SCAN+rVV10 single points that steer the search in the DFT code, 2 runs (65 atoms): 47 to 266 s each on 16 vCPUs (AMD EPYC).", "search for sites and paths on the learned potential PET-MAD-S v1.6.0, corrected to the DFT points so far, 5 runs (65 atoms): 40 to 184 s each on 8 vCPUs (AMD EPYC, Intel Xeon).", "r²SCAN+rVV10 points that settle a minimum, and its search for lower states, in the DFT code, 2 runs (65 atoms): 1,058 to 1,400 s each on 16 vCPUs (AMD EPYC).", "r²SCAN+rVV10 points that settle a saddle, and its search for lower states, in the DFT code (65 atoms): 1,167 s on 16 vCPUs (AMD EPYC).", "r²SCAN+rVV10 single point of a clean slab, with the search for lower states, in the DFT code (64 atoms): 1,027 s on 16 vCPUs (AMD EPYC).", "r²SCAN+rVV10 states of a free atom in the DFT code (1 atoms): 39 s on 8 vCPUs (AMD EPYC).", "r²SCAN+rVV10 single points for the adatom's vibrations in the DFT code, 2 runs (65 atoms): 265 to 317 s each on 16 vCPUs (AMD EPYC).", "PBEsol relaxation of a bulk metal in the DFT code (1 atoms): 7 s on 8 vCPUs (AMD EPYC).", "PBEsol relaxation of a clean slab, 2 runs (64 atoms): 21 to 217 s each on 16 vCPUs (AMD EPYC).", "PBEsol single point of a clean slab, with the search for lower states, in the DFT code (64 atoms): 253 s on 16 vCPUs (AMD EPYC).", "PBEsol states of a free atom in the DFT code (1 atoms): 8 s on 8 vCPUs (AMD EPYC).", "PBEsol points that settle a minimum, and its search for lower states, in the DFT code, 2 runs (65 atoms): 250 to 290 s each on 16 vCPUs (AMD EPYC).", "PBEsol points that settle a saddle, and its search for lower states, in the DFT code (65 atoms): 340 s on 16 vCPUs (AMD EPYC).", "RPBE relaxation of a bulk metal in the DFT code (1 atoms): 8 s on 8 vCPUs (AMD EPYC).", "RPBE relaxation of a clean slab, 2 runs (64 atoms): 15 to 217 s each on 16 vCPUs (AMD EPYC).", "RPBE single point of a clean slab, with the search for lower states, in the DFT code (64 atoms): 283 s on 16 vCPUs (AMD EPYC).", "RPBE states of a free atom in the DFT code (1 atoms): 10 s on 8 vCPUs (AMD EPYC).", "RPBE points that settle a minimum, and its search for lower states, in the DFT code, 2 runs (65 atoms): 281 to 323 s each on 16 vCPUs (AMD EPYC).", "RPBE points that settle a saddle, and its search for lower states, in the DFT code (65 atoms): 487 s on 16 vCPUs (AMD EPYC)."]}